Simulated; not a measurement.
{"fragment": "CoCp2", "formula": "CoC10H10", "covered_by": "Cl*, 10 in the cell, or 6.4 a nm²", "abbreviations": {"Cp": "cyclopentadienyl, C5H5"}, "face": "CoSi(100)", "about": "Part of a network of reactions for the thermal atomic layer deposition of CoSi on itself. The slab was cut from the crystal at rev-vdW-DF2's lattice (a = 4.419 Å), and is 7.5 Å thick, with its lowest 50% of atoms held and Co and Si outermost. In rev-vdW-DF2 it had the lowest surface energy, by only 1 to 3%, of 29 endings of 6 low-index faces that aren't polar, each in its smallest cell, at chemical potentials midway between those of the film's equilibria with its two neighbouring solids. In rev-vdW-DF2's tests of this slab with Cl, CO and an adatom, a finer k-mesh than the energies' moved an energy of adsorption by up to 0.008 eV (0.5%), a wider cell (where the site was the same) by 0.005 eV (0.3%), and more held layers by 0.01 eV (0.7%), where the percentages are of those energies' mean size. The clean slab has no moment in rev-vdW-DF2, but r²SCAN+rVV10 has a magnetic state that is 20 meV an atom lower, which isn't used.", "method": "Plane-wave PAW DFT in our DFT code. rev-vdW-DF2 made the structures and vibrations, from starts that learned potentials proposed, and r²SCAN+rVV10, optB88-vdW and RPBE are single points on those structures. optB88-vdW is close kin to rev-vdW-DF2, so their agreement shows little. RPBE has no dispersion, so it binds large fragments too weakly, to the slab and to each other. A star marks what is adsorbed. Energies are electronic, with no zero-point energy unless they say so. PET-MAD ran with D3 dispersion. The slab is Co64Si64, with its lowest 64 atoms held, in a cell of 1.56 nm² by 27.5 Å, with a dipole correction. Its k-mesh is 2×2 shifted for structures and 2×2 shifted for energies, which are extrapolated from a Gaussian smearing of 0.2 eV. Each energy had a search for lower electronic states. rev-vdW-DF2's also tested for a magnet, and the other methods have spin only where it found one. In a bond or a structure the slab's atoms are marked (s) and the layer's (l), and z is from the slab's highest atom under the layer alone. Atoms count as bonded within 1.22 times the sum of their covalent radii plus 0.1 Å, and hollows of different stacking aren't told apart. Wavenumbers are with the slab held still, so by the reduced mass the stretch of a bond to one of its atoms is too low, by up to about half where that atom is much the lighter. The layer is held still too, so the stretch of a heavy atom's bond to one of its light atoms can be several times too low. The layer's copies are spectators, and whatever the equation names is added to them. Every structure has that same count, which stay whole on the slab but are arranged anew, and its energy is taken against the layer alone, as its own search arranged it, which needn't be the lowest way. What is added can squeeze the spectators into the rest of a small cell, which can cost more than on a wide face at this coverage. Only a metal atom that is added, bare or in a complex, may bond to spectators, and not if one of its ligands is their like. Any other bond to one counts as another species, and so as another step. Whether such a layer would form, or last at a process's temperature, isn't tested here.", "the_layer_alone_in_rev-vdW-DF2": {"copies_by_their_bonds": {"Cl to 1 Co and 1 Si": 6, "Cl to 1 Co": 2, "Cl to 1 Si": 2}}, "known_errors": ["Against 9 binding energies of H, O and small molecules on Ru, Rh and Ir, derived from measurements, the mean absolute error was 0.33 eV (29% of the mean size) in rev-vdW-DF2, 0.49 (43%) in r²SCAN+rVV10, 0.33 (29%) in optB88-vdW and 0.29 (25%) in RPBE. In rev-vdW-DF2, all of them were too strong. RPBE's error is mostly that of NH₃ and two alkanes, which it binds too weakly or not at all. In rev-vdW-DF2, 7 differences between them of over 0.2 eV (0.61 on average) were 25% off, and 100% had the right sign. So rev-vdW-DF2 missed our pass mark (0.2 eV and 25%, with differences under 50% off and 85% right in sign). Trends between faces are barely tested. No measured case had a halogen, a precursor or a large ligand, or was on Mo or a compound.", "In all 26 whole reactions that were checked against tabulated enthalpies (of metal halides, carbonyls and RuO₄), all four methods put the way from the gaseous precursor to the film too far uphill, by a mean 1.6 to 1.9 eV a molecule (47% to 57% of the mean size). Their spread doesn't show this error, and how it's shared among the steps is unknown.", "That check is of clean faces. Among spectators only two values were checked, water's binding among O on Ru and CO's barrier to burning among O on Rh (with 0.44 of a layer, against the measured 0.5), and the mean absolute error was 0.18 eV (20% of the mean size) in rev-vdW-DF2, 0.33 (37%) in r²SCAN+rVV10, 0.18 (21%) in optB88-vdW and 0.27 (30%) in RPBE. These are too few for a pass.", "A lower arrangement may exist. A fragment that is no step's reactant has seldom had such a start.", "Of 161 random states and tops on covered faces, a search twice as long from another seed found one lower by over 0.1 eV for 29 (18%), by 1.12 eV at most, and only a higher one for 25. It found one for 1 of the 2 that had none.", "In 14 random cases with no spin in the narrower cells, VASP's r²SCAN+rVV10 gave the saddles' heights over their two ends within 0.008 eV of this program's on average (1.0% of their mean size), and 0.04 eV at worst."], "search": "The learned potential PET-MAD relaxed 56 starts, and then 32 changes to the lowest. The starts brought the free molecule down onto the layer or into a hole in it, or took its poses from the clean face, so a lower form may lie behind a barrier. Another learned potential relaxed the lowest again. DFT relaxed 5 of the proposed structures.", "reaction": "CoCp2(g) → CoCp2*", "its_energy_eV": {"covered": {"rev-vdW-DF2": -2.21, "r²SCAN+rVV10": -2.3, "optB88-vdW": -2.36, "RPBE": -1.13, "range": "1.23 eV, 62% of their mean size (0.15 eV without RPBE)", "signs": "agree"}, "clean": {"rev-vdW-DF2": -1.41, "r²SCAN+rVV10": -1.33, "optB88-vdW": -1.4, "RPBE": -0.28}}, "rise_from_the_clean_face_eV": {"rev-vdW-DF2": -0.81, "r²SCAN+rVV10": -0.97, "optB88-vdW": -0.96, "RPBE": -0.86, "range": "0.16 eV, 18% of their mean size (0.16 eV without RPBE)", "signs": "agree"}, "in_rev-vdW-DF2": {"bonded": "it lies clear of the slab", "bonded_on_the_clean_face": "C to 1 Co (×2)", "bonds_to_the_slab_Å": "none, and the nearest contact is 3.40 Å", "own_bonds_Å": {"Co1–C2": 2.04, "Co1–C4": 2.04, "C2–C4": 1.43, "Co1–C6": 2.04, "C4–C6": 1.43, "Co1–C8": 2.03, "C6–C8": 1.43, "Co1–C10": 2.03, "C2–C10": 1.43, "C8–C10": 1.43, "Co1–C12": 2.04, "Co1–C14": 2.03, "C12–C14": 1.43, "Co1–C16": 2.03, "C14–C16": 1.43, "Co1–C18": 2.03, "C16–C18": 1.43, "Co1–C20": 2.04, "C12–C20": 1.43, "C18–C20": 1.43}, "bader_charge_e": 0.88, "bader_charges_e": {"Co1": 0.72, "C2": -0.08, "C4": -0.06, "C6": -0.08, "C8": -0.1, "C10": -0.1, "C12": -0.07, "C14": -0.08, "C16": -0.1, "C18": -0.09, "C20": -0.08}, "work_function_eV": {"the_layer_alone": 6.02, "with_it": 3.69}, "wavenumbers_cm-1": "31 40 45 52 56 74 91 168 171 319 377 378 458 460 497 575 578 579 582 807 811 829 835 837 838 851 855 873 876 913 918 927 933 992 995 998 1002 1036 1040 1050 1053 1109 1114 1240 1241 1331 1332 1359 1360 1401 1402 1404 1405 3126 3133 3136 3139 3142 3147 3150 3153 3160 3171", "to_the_nearest_spectators_Å": ["H21–Cl(l) 2.69", "H15–Cl(l) 2.71", "H5–Cl(l) 2.74"], "structure_Å": "Co1 0.00 0.00 4.99; C2 -1.96 0.56 4.88; H3 -2.78 -0.10 4.64; C4 -1.18 1.28 3.93; H5 -1.32 1.26 2.85; C6 -0.16 2.00 4.64; H7 0.62 2.60 4.17; C8 -0.31 1.71 6.03; H9 0.33 2.07 6.83; C10 -1.42 0.82 6.18; H11 -1.77 0.39 7.12; C12 0.87 -1.18 3.58; H13 0.73 -1.07 2.50; C14 0.06 -1.96 4.46; H15 -0.80 -2.55 4.16; C16 0.55 -1.78 5.79; H17 0.13 -2.22 6.69; C18 1.67 -0.89 5.73; H19 2.25 -0.53 6.58; C20 1.87 -0.52 4.36; H21 2.60 0.19 3.97; Cl(l) 2.15 1.94 1.97; Cl(l) -0.70 -4.16 1.98; Cl(l) -0.85 3.69 1.68"}, "notes": ["CoCp2* is bound differently on the clean face (C to 1 Co (×2)), so the two faces' values are of unlike states."], "doubts": ["Some of these results are doubtful; see the notes after them."], "notes_on_the_results": {"doubts": ["CoCp2* has no bond to the surface, but a Bader charge of +0.88 e in rev-vdW-DF2. The energy of such a transfer of charge depends on the cell's area, and these functionals tend to overstate it.", "CoCp2* on the clean face has a moment, but r²SCAN+rVV10 would make the whole slab a magnet. So that method ran without spin, and its energy includes rev-vdW-DF2's change with spin, of -0.00 eV."]}, "run_times": ["a search for a fragment's layers with the learned potential PET-MAD (152 atoms): 6,152 s on 16 vCPUs (AMD EPYC).", "anneals by molecular dynamics, and relaxations with a learned potential, and not DFT (138 atoms): 116 s on one shared H100.", "relaxations with a learned potential, and not DFT, 2 runs (138 to 159 atoms): 2 to 3 s each on one shared H100.", "rev-vdW-DF2 relaxation of a slab in our DFT code, 9 runs (138 to 159 atoms): 131 to 3,191 s each on 16 vCPUs (AMD EPYC, Intel Xeon).", "rev-vdW-DF2 single point on a slab in our DFT code, with a search for lower electronic states, 4 runs (138 to 159 atoms): 87 to 3,218 s each on 16 vCPUs (AMD EPYC, Intel Xeon).", "a search for a fragment's poses with the learned potential PET-MAD (149 atoms): 1,443 s on 16 vCPUs (AMD EPYC).", "a search for a fragment's poses among spectators with the learned potential PET-MAD (159 atoms): 548 s on 16 vCPUs (Intel Xeon).", "r²SCAN+rVV10 single point on a slab in our DFT code, with a search for lower electronic states, 2 runs (138 to 159 atoms): 349 to 441 s each on 16 vCPUs (AMD EPYC).", "optB88-vdW single point on a slab in our DFT code, with a search for lower electronic states, 2 runs (138 to 159 atoms): 100 to 172 s each on 16 vCPUs (AMD EPYC, Intel Xeon).", "RPBE single point on a slab in our DFT code, with a search for lower electronic states, 2 runs (138 to 159 atoms): 62 to 64 s each on 16 vCPUs (AMD EPYC).", "rev-vdW-DF2 force constants of an adsorbate by finite differences in our DFT code, 4 runs (159 atoms): 1,101 to 3,959 s each on 16 vCPUs (AMD EPYC, Intel Xeon)."]}